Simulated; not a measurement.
{"formula": "Ga3Cl7", "space_group": "Pna2_1", "property": "effective masses", "method": {"name": "r²SCAN+rVV10 without spin–orbit coupling or phonons, as the bare bands' conductivity masses, averaged over each edge's carriers at 300 K", "program": "The DFT code and BoltzTraP2 26.3.1", "known_error": "We have no test on bands as narrow as its holes', whose masses depend strongly on the functional, and whose real carriers often hop as small polarons, while in our tests the electrons' masses of 12 semiconductors were 8% off HSE06's."}, "notes": ["A carrier's mass is the harmonic mean over directions.", "The distance to the next band is the least at one k-point, among the states within 0.1 eV of the edge.", "A density-of-states mass gives the effective density of states at 300 K, and can lie under the conductivity mass where a band isn't parabolic.", "The remaining notes are on the crystal's structure and ground state.", "The gap of a halide in r²SCAN+rVV10 is typically 25 to 35% too narrow, by our tests."], "caution": "The crystal's structure or ground state is in some doubt; see the notes after the results.", "structure": {"cell": {"a": 11.651, "b": 8.671, "c": 10.446}, "sites": [["Ga", "4a", 0.0956, 0.1376, 0], ["Ga", "4a", 0.1151, 0.6217, 0.1088], ["Ga", "4a", 0.1757, 0.0741, 0.345], ["Cl", "4a", 0.0011, 0.8067, 0.1621], ["Cl", "4a", 0.0177, 0.1797, 0.28], ["Cl", "4a", 0.0324, 0.4555, -0.0175], ["Cl", "4a", 0.1542, 0.8713, 0.465], ["Cl", "4a", 0.2161, 0.5235, 0.2586], ["Cl", "4a", 0.2064, 0.545, 0.6886], ["Cl", "4a", 0.2427, 0.7522, -0.022]], "relaxed_in": "r²SCAN+rVV10", "starting_structure": "a measured one from the Crystallography Open Database"}, "values": {"electron_mass_mₑ": 2.7, "electron_masses_by_direction_mₑ": {"along c": 2.1, "along b": 3.0, "along a": 3.3}, "electron_density_of_states_mass_mₑ": 3.7, "effective_density_of_conduction_states_at_300_K_per_cm3": 1.8e+20, "conduction_bottom_at": "Γ", "distance_to_the_next_conduction_band_eV": 0.0, "hole_mass_mₑ": 3.1, "hole_masses_by_direction_mₑ": {"along a": 2.7, "along b": 3.3, "along c": 3.3}, "hole_density_of_states_mass_mₑ": 2.5, "effective_density_of_valence_states_at_300_K_per_cm3": 1e+20, "valence_top_at": "Γ", "distance_to_the_next_valence_band_eV": 0.03}, "ground_state": {"method": "r²SCAN+rVV10", "program": "dft", "energy_above_hull_meV_per_atom": 14, "magnetic_order": "none"}, "notes_on_the_results": {"notes": ["The remaining notes are on the crystal's structure and ground state.", "The crystal's relaxation moved far from the starting structure.", "Its volume ends 5% smaller than in the measured structure from which it began, which is beyond the usual error."]}, "run_times": {"this_property": ["r²SCAN+rVV10 single point with band energies, 7 runs (40 atoms, 12 k-points): from 8 s (bands at 1 k-point) to 6.4 min (bands at 320 k-points) on 16 vCPUs (AMD EPYC), summing to 17 min.", "BoltzTraP2, band interpolation and Boltzmann transport (40 atoms, 12 bands, 418 irreducible k-points): 7 s on 4 vCPUs (AMD EPYC).", "Together these used 4.6 vCPU-hours."]}}